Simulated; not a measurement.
{"formula": "BaMnAgP", "space_group": "P4/nmm", "property": "orbital make-up of the electronic states", "method": {"name": "r²SCAN, with Löwdin's projections of the states", "program": "our DFT code", "known_error": "In our tests on 61 crystals, our DFT code and VASP agreed within 0.05 eV on a centre and 1 point on a share nine times in ten, but another choice of orbitals often changes a share by 10 to 60% of itself, and typically moves a centre by 0.1 eV, or by 0.3 for an early metal's d and 0.7 for a metal's p."}, "notes": ["Our DFT code projects the states on free atoms' orbitals, made orthogonal by Löwdin's method, and our own script averages over energy, so counts and shares are approximate.", "A shell's centre is the mean energy of the middle 80% of its filled states, over all its element's atoms, and its marks are the means around their 10% and 90% points. Its count includes its share of the bonds, so a formally empty shell has one too.", "Energies are from the Fermi level, and states are counted down to −12 eV, or −17 for Ba 5p and P 3p. A shell may have gaps between its marks, so its centre is a mean and needn't be a level. Weight in a distant band can pull a mark far out, and the centre too.", "Densities of states are of both spins, and are converged to about 5%, except beside narrow peaks and in dips. Those at the Fermi level are averaged over about 0.1 eV, so beside a steep edge they take in its tail.", "The rest of the states lies in shells that aren't named, such as most elements' outer s, or in no orbital, as between the atoms. Most metals' empty p shells aren't projected on, so their neighbours' counts and shares take in part of that weight.", "The empty d shell of Ba is projected on for the shares, and not for the counts.", "The d shell of Ba is wide enough to take in part of the neighbours' states, so its weight at the Fermi level can be too high.", "These states are calculated without spin–orbit coupling, which would split Ba 5p.", "The remaining notes are on the crystal's structure and ground state.", "r²SCAN can give a metal moments that are too large, or that the real one lacks, and can choose the wrong order."], "values": {"filled_shells": {"Ba 5p": {"electrons_per_atom": 6.0, "centre_eV": -14.49, "lower_mark_eV": -14.9, "upper_mark_eV": -13.9}, "Mn 3d": {"electrons_per_atom": 5.6, "centre_eV": -3.67, "lower_mark_eV": -5.2, "upper_mark_eV": -1.7}, "Ag 4d": {"electrons_per_atom": 9.9, "centre_eV": -4.88, "lower_mark_eV": -5.7, "upper_mark_eV": -4.1}, "P 3p": {"electrons_per_atom": 4.5, "centre_eV": -3.83, "lower_mark_eV": -5.6, "upper_mark_eV": -1.8}}, "states_at_the_fermi_level_per_eV_per_atom": 0.32, "mean_states_per_eV_per_atom_in_ranges_from_the_fermi_level": {"−1.5 to 0 eV": 0.22, "−0.3 to 0 eV": 0.35, "0 to 0.3 eV": 0.67, "0 to 1.5 eV": 0.84}, "shares_at_the_fermi_level_percent": {"Ba 5d": 34, "Mn 3d": 33, "P 3p": 3, "Ag 4d": 1, "the rest": 28}, "states_at_the_fermi_level_per_eV_per_atom_of_its_element": {"Ba 5d": 0.44, "Mn 3d": 0.43, "Ag 4d": 0.013, "P 3p": 0.042}}, "structure": {"origin_choice": 2, "cell": {"a": 4.009, "c": 11.89}, "sites": [["Ba", "2c", 0.25, 0.25, 0.2607], ["Mn", "2a", 0.75, 0.25, 0], ["Ag", "2b", 0.75, 0.25, 0.5], ["P", "2c", 0.25, 0.25, 0.8828]], "relaxed_in": "r²SCAN", "starting_structure": "a calculated one from the Alexandria database"}, "ground_state": {"method": "r²SCAN", "program": "our DFT code", "energy_above_hull_meV_per_atom": 70, "magnetic_order": "antiferromagnetic"}, "notes_on_the_results": {"notes": ["Within 1.5 eV of the Fermi level the density of states, per eV and atom and averaged over about 0.1 eV, is highest (1.25) at +1.35 eV. Within 1.5 eV of the Fermi level it is lowest (0.099) at −0.80 eV."]}, "run_times": {"this_property": ["Our DFT code, r²SCAN single point with density of states, 2 runs (8 atoms, 243 k-points, 1,536-point k-mesh for the density of states, spin-polarised): 46 to 51 s each on 16 vCPUs (AMD EPYC).", "Of these, the runs added for the analysis of the shells (methods run: r²SCAN) used 14 vCPU-minutes.", "Of these, the runs added for the analysis of the Fermi level (methods run: r²SCAN) used 12 vCPU-minutes.", "A calculation may also rest on runs that weren't added for it."]}}